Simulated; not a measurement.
{"series": "The ions of Co(MeCp)₂₋ₙHₙ, in the gas", "what_changes": "the number of MeCp ligands that H replaces, n", "about": "These values are gathered from the members' own records, and the series may have further members that aren't given here. A pair of members is compared in the methods that have both. The methods disagree on it if two put it in opposite orders, each by more than any stated margin, and it's otherwise too close to tell if one is within that margin. Signs are counted likewise. A percentage is null where the mean size is within the margin. Agreement between methods doesn't show that they're right.", "quantities": [{"quantity": "the vertical ionisation energy, in eV", "methods_and_checks": ["Single points in PySCF, in a triple-zeta basis with diffuse functions (quadruple zeta for CCSD(T)), on ωB97X-D3(BJ) structures, with a shared spin–orbit shift and, unless the value is vertical, zero-point energy. A member may never have been made. The check that follows covers only the members that are marked as within it. On 24 measured vertical ionisation energies of transition metals' compounds (d⁰ and d¹⁰ halides and oxides, metallocenes and two carbonyls), ωB97M-V is off by a mean of 0.22 eV (2.3%), which passes the limit of 5% that was set beforehand, as do its trends."], "members": [{"member": "Co(MeCp)2", "note": "It's within the check. The double hybrid lies 0.77 eV outside the other functionals' range for this value. Either side may be wrong, as where one determinant describes a species badly.", "ωB97M-V": 5.52, "PBE0-D3(BJ)": 5.45, "r²SCAN-D4": 5.22, "B2GP-PLYP-D3(BJ)": 4.45}, {"member": "Co(MeCp)H", "note": "In ωB97M-V, Co(MeCp)H⁺ at the neutral's structure is a mixture of spins (⟨S²⟩ is 2.55, against 2.00 for a pure triplet), and no energy is corrected for that.", "ωB97M-V": 8.16, "PBE0-D3(BJ)": 8.07, "r²SCAN-D4": 7.89, "B2GP-PLYP-D3(BJ)": 8.29, "CCSD(T)": 8.23}, {"member": "CoH2", "note": "The run of CoH2⁺ at the neutral's structure with spin–orbit coupling didn't converge in its own spin, so its values lack that shift.", "ωB97M-V": 10.13, "PBE0-D3(BJ)": 9.89, "r²SCAN-D4": 9.84, "B2GP-PLYP-D3(BJ)": 9.99, "CCSD(T)": 10.06}], "agreement": {"margin": 0.05, "all methods": {"on_each_member's_sign": {"agree": 3, "disagree": 0}, "on_each_pair's_order": {"agree": 3, "disagree": 0}}, "PBE0-D3(BJ) against ωB97M-V": {"on_each_member's_sign": {"agree": 3, "disagree": 0}, "on_each_pair's_order": {"agree": 3, "disagree": 0}, "mean_difference": -0.133, "mean_absolute_difference_as_percent_of_the_mean_size": 1.7, "mean_absolute_difference_in_changes_between_members_as_percent_of_their_mean_size": 3.7}, "r²SCAN-D4 against ωB97M-V": {"on_each_member's_sign": {"agree": 3, "disagree": 0}, "on_each_pair's_order": {"agree": 3, "disagree": 0}, "mean_difference": -0.287, "mean_absolute_difference_as_percent_of_the_mean_size": 3.6, "mean_absolute_difference_in_changes_between_members_as_percent_of_their_mean_size": 0.7}, "B2GP-PLYP-D3(BJ) against ωB97M-V": {"on_each_member's_sign": {"agree": 3, "disagree": 0}, "on_each_pair's_order": {"agree": 3, "disagree": 0}, "mean_difference": -0.36, "mean_absolute_difference_as_percent_of_the_mean_size": 5.6, "mean_absolute_difference_in_changes_between_members_as_percent_of_their_mean_size": 26.0}, "CCSD(T) against ωB97M-V": {"on_each_member's_sign": {"agree": 2, "disagree": 0}, "on_each_pair's_order": {"agree": 1, "disagree": 0}, "mean_difference": 0.0, "mean_absolute_difference_as_percent_of_the_mean_size": 0.8, "mean_absolute_difference_in_changes_between_members_as_percent_of_their_mean_size": 7.1}}}, {"quantity": "the adiabatic ionisation energy, in eV", "methods_and_checks": ["Single points in PySCF, in a triple-zeta basis with diffuse functions (quadruple zeta for CCSD(T)), on ωB97X-D3(BJ) structures, with a shared spin–orbit shift and, unless the value is vertical, zero-point energy. A member may never have been made. Each ion has the lowest form that any start reached. Other isomers weren't searched for, and may lie lower. The check that follows covers only the members that are marked as within it. On 23 measured adiabatic ionisation energies of transition metals' compounds (small oxides, carbonyls, Cp compounds and three monofluorides), ωB97M-V is off by a mean of 0.22 eV (2.9%), which passes the limit of 5% that was set beforehand, as do its trends."], "members": [{"member": "Co(MeCp)2", "note": "It's within the check. The double hybrid lies 0.88 eV outside the other functionals' range for this value. Either side may be wrong, as where one determinant describes a species badly.", "ωB97M-V": 5.34, "PBE0-D3(BJ)": 5.25, "r²SCAN-D4": 5.02, "B2GP-PLYP-D3(BJ)": 4.14}, {"member": "Co(MeCp)H", "note": "Co(MeCp)H⁺ has 1 stretched or broken Co–H bond (2.40 Å) and 1 new C–H contact at a bonding distance (1.12 Å). So this value isn't comparable with an intact ion's.", "ωB97M-V": 7.26, "PBE0-D3(BJ)": 7.3, "r²SCAN-D4": 7.37, "B2GP-PLYP-D3(BJ)": 6.98, "CCSD(T)": 7.35}, {"member": "CoH2", "note": "CoH2⁺ has 1 new H–H contact at a bonding distance (0.79 Å). So this value isn't comparable with an intact ion's.", "ωB97M-V": 7.32, "PBE0-D3(BJ)": 7.43, "r²SCAN-D4": 7.53, "B2GP-PLYP-D3(BJ)": 7.08, "CCSD(T)": 7.47}], "agreement": {"margin": 0.05, "all methods": {"on_each_member's_sign": {"agree": 3, "disagree": 0}, "on_each_pair's_order": {"agree": 3, "disagree": 0}}, "PBE0-D3(BJ) against ωB97M-V": {"on_each_member's_sign": {"agree": 3, "disagree": 0}, "on_each_pair's_order": {"agree": 3, "disagree": 0}, "mean_difference": 0.02, "mean_absolute_difference_as_percent_of_the_mean_size": 1.2, "mean_absolute_difference_in_changes_between_members_as_percent_of_their_mean_size": 10.1}, "r²SCAN-D4 against ωB97M-V": {"on_each_member's_sign": {"agree": 3, "disagree": 0}, "on_each_pair's_order": {"agree": 3, "disagree": 0}, "mean_difference": 0.0, "mean_absolute_difference_as_percent_of_the_mean_size": 3.2, "mean_absolute_difference_in_changes_between_members_as_percent_of_their_mean_size": 26.8}, "B2GP-PLYP-D3(BJ) against ωB97M-V": {"on_each_member's_sign": {"agree": 3, "disagree": 0}, "on_each_pair's_order": {"agree": 3, "disagree": 0}, "mean_difference": -0.573, "mean_absolute_difference_as_percent_of_the_mean_size": 8.6, "mean_absolute_difference_in_changes_between_members_as_percent_of_their_mean_size": 48.5}, "CCSD(T) against ωB97M-V": {"on_each_member's_sign": {"agree": 2, "disagree": 0}, "on_each_pair's_order": {"agree": 1, "disagree": 0}, "mean_difference": 0.12, "mean_absolute_difference_as_percent_of_the_mean_size": 1.6, "mean_absolute_difference_in_changes_between_members_as_percent_of_their_mean_size": 100.0}}}, {"quantity": "the adiabatic electron affinity, in eV", "methods_and_checks": ["Single points in PySCF, in a triple-zeta basis with diffuse functions (quadruple zeta for CCSD(T)), on ωB97X-D3(BJ) structures, with a shared spin–orbit shift and, unless the value is vertical, zero-point energy. A member may never have been made. Each ion has the lowest form that any start reached. Other isomers weren't searched for, and may lie lower. The check that follows covers only the members that are marked as within it. On 36 measured adiabatic electron affinities of transition metals' compounds (mostly oxides and carbonyls, with only two halides), ωB97M-V is off by a mean of 0.20 eV (9.8%), which passes the limit of 12% that was set beforehand, as do its trends."], "members": [{"member": "Co(MeCp)2", "ωB97M-V": 0.75, "PBE0-D3(BJ)": 0.67, "r²SCAN-D4": 0.44, "B2GP-PLYP-D3(BJ)": 0.73}, {"member": "Co(MeCp)H", "ωB97M-V": 1.03, "PBE0-D3(BJ)": 0.91, "r²SCAN-D4": 1.13, "B2GP-PLYP-D3(BJ)": 1.39, "CCSD(T)": 1.11}, {"member": "CoH2", "ωB97M-V": 1.46, "PBE0-D3(BJ)": 1.36, "r²SCAN-D4": 1.66, "B2GP-PLYP-D3(BJ)": 1.57, "CCSD(T)": 1.37}], "agreement": {"margin": 0.05, "all methods": {"on_each_member's_sign": {"agree": 3, "disagree": 0}, "on_each_pair's_order": {"agree": 3, "disagree": 0}}, "PBE0-D3(BJ) against ωB97M-V": {"on_each_member's_sign": {"agree": 3, "disagree": 0}, "on_each_pair's_order": {"agree": 3, "disagree": 0}, "mean_difference": -0.1, "mean_absolute_difference_as_percent_of_the_mean_size": 9.3, "mean_absolute_difference_in_changes_between_members_as_percent_of_their_mean_size": 5.6}, "r²SCAN-D4 against ωB97M-V": {"on_each_member's_sign": {"agree": 3, "disagree": 0}, "on_each_pair's_order": {"agree": 3, "disagree": 0}, "mean_difference": -0.00333, "mean_absolute_difference_as_percent_of_the_mean_size": 18.8, "mean_absolute_difference_in_changes_between_members_as_percent_of_their_mean_size": 71.8}, "B2GP-PLYP-D3(BJ) against ωB97M-V": {"on_each_member's_sign": {"agree": 3, "disagree": 0}, "on_each_pair's_order": {"agree": 3, "disagree": 0}, "mean_difference": 0.15, "mean_absolute_difference_as_percent_of_the_mean_size": 15.1, "mean_absolute_difference_in_changes_between_members_as_percent_of_their_mean_size": 53.5}, "CCSD(T) against ωB97M-V": {"on_each_member's_sign": {"agree": 2, "disagree": 0}, "on_each_pair's_order": {"agree": 1, "disagree": 0}, "mean_difference": -0.005, "mean_absolute_difference_as_percent_of_the_mean_size": 6.8, "mean_absolute_difference_in_changes_between_members_as_percent_of_their_mean_size": 39.5}}}, {"quantity": "the peak of the total cross section for ionisation by electrons, in Å²", "methods_and_checks": ["The binary-encounter-Bethe (BEB) model, on PySCF's Hartree–Fock orbitals with its threshold moved to DFT's ionisation energy, or on G₀W₀'s levels from ωB97X-D3(BJ). Both have core potentials beyond Ne. On 1 measured peak cross section of a transition metal's compound, BEB on Hartree–Fock's levels is off by 0.30 Å² (2.0%), but that is too few to judge."], "members": [{"member": "Co(MeCp)2", "BEB on Hartree–Fock's levels": 28.7, "BEB on G₀W₀'s levels": 34.8}, {"member": "Co(MeCp)H", "BEB on Hartree–Fock's levels": 16.1, "BEB on G₀W₀'s levels": 18.1}, {"member": "CoH2", "BEB on Hartree–Fock's levels": 4.44, "BEB on G₀W₀'s levels": 4.78}], "agreement": {"BEB on G₀W₀'s levels against BEB on Hartree–Fock's levels": {"on_each_member's_sign": {"agree": 3, "disagree": 0}, "on_each_pair's_order": {"agree": 3, "disagree": 0}, "mean_difference": 2.81, "mean_absolute_difference_as_percent_of_the_mean_size": 17.1, "mean_absolute_difference_in_changes_between_members_as_percent_of_their_mean_size": 23.7}}}, {"quantity": "the mean static electronic polarisability, in Å³", "methods_and_checks": ["ωB97M-V without its VV10 term, in PySCF, with all electrons in x2c-TZVPPall and diffuse functions. The polarisability is the electronic part alone, from the dipole in small static fields. The check that follows covers only the members that are marked as within it. On 16 measured polarisabilities (of hydrides, halides, three metallocenes and OsO4), ωB97M-V is off by a mean of 0.31 Å³ (3.6%), which passes the limit of 6% that was set beforehand, as do its trends."], "members": [{"member": "Co(MeCp)2", "ωB97M-V": 22.5}, {"member": "Co(MeCp)H", "ωB97M-V": 14.1}, {"member": "CoH2", "ωB97M-V": 4.86}]}]}